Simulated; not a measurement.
{"formula": "Fe2Co3Ge", "space_group": "P-3m1", "property": "surface energy and work function", "of": {"face": "(0 0 0 1)", "termination": "half a plane of Ge, with Co at 0.86 Å beneath it as cut"}, "method": {"name": "r²SCAN on a slab", "program": "dft", "known_error": "In our r²SCAN tests on four faces of Fe and Ni, work functions were 0.25 to 1.0 eV too low, and Fe's mean surface energy matched measurement; other magnets' are untested."}, "notes": ["The slab was started in the crystal's magnetic order, and no other was tried at the face.", "The surface stress is rough: in our test on one face of a metal, it went from 0.8 to 1.9 N/m with the mesh and the thickness.", "The moments are sizes, for each element's outermost atoms, however deep those lie. Each is within a sphere whose radius is about 0.4 of its atom's shortest bond, so a change in that bond at the face changes the value by that alone.", "The cut leaves half of one plane on each side, and a face that ends in a whole plane can have very different values.", "The cut breaks 28.5 Co–Ge (2.48 Å), 21.4 Co–Co (2.89 Å), 21.4 Fe–Ge (2.85 Å) and 14.2 Fe–Co (2.50 Å) bonds per nm², for the two new faces together.", "The slab is bare and stoichiometric. A learned potential (PET-OMat) chose its cut and starting positions, from which r²SCAN relaxed it. A reconstruction may have been missed, and no other thickness was tried.", "The remaining notes are on the crystal's structure and ground state.", "r²SCAN puts the magnetic metals Cr, Fe and Co too low in energy beside many of their compounds, so one that has been made can seem unstable, most of all where that element is among its competing phases.", "r²SCAN can give a metal moments that are too large, or that the real one lacks, and can choose the wrong order."], "values": {"surface_energy_J_per_m2": 2.18, "work_function_eV": 4.64, "tensile_surface_stress_averaged_over_directions_N_per_m": 2.1, "outer_atoms_move_out_from_slab_middle_A": {"Ge": -0.14}, "moment_within_spheres_of_topmost_atoms_μB": {"Co": 1.89, "Fe": 3.06}, "their_moment_within_spheres_in_the_crystal_μB": {"Co": 1.69, "Fe": 3.14}}, "structure": {"cell": {"a": 4.026, "c": 4.959}, "sites": [["Fe", "2d", "1/3", "2/3", 0.1686], ["Co", "1a", 0, 0, 0], ["Co", "2d", "1/3", "2/3", 0.673], ["Ge", "1b", 0, 0, 0.5]], "relaxed_in": "r²SCAN", "starting_structure": "a calculated one from the Alexandria database", "slab": {"atoms": 36, "thickness_A": 14.9, "surface_cell": {"a": 4.03, "b": 6.97, "gamma": 90.0}}}, "ground_state": {"method": "r²SCAN", "program": "dft", "energy_above_hull_meV_per_atom": 5, "magnetic_order": "ferromagnetic"}, "notes_on_the_results": {"notes": ["Another cut of this face gives 2.17 J/m², as the mean of its two sides."]}, "run_times": {"this_property": ["The learned potential PET-OMat, first guess at the structure, which DFT may not use (6 atoms): 9 s on 4 vCPUs (AMD EPYC).", "The learned potential PET-OMat, screening and relaxations of candidate slabs, 3 runs (at most 96 atoms): from 21 s (1 face) to 2.3 min (14 faces) on 16 vCPUs (AMD EPYC), summing to 3.5 min.", "r²SCAN relaxation in a fixed cell, 5 runs (spin-polarised, cell with vacuum, 5 steps): from 22 s (18 atoms, 81 k-points) to 2.4 min (36 atoms, 40 k-points) on 16 vCPUs (AMD EPYC), summing to 6.7 min.", "r²SCAN single point, 10 runs (spin-polarised): from 17 s (6 atoms, 14×14×14 k-mesh) to 5.7 min (36 atoms, 77 k-points, cell with vacuum) on 16 vCPUs, summing to 20 min.", "Together these used 8.0 vCPU-hours.", "These runs were for 5 cuts of its faces together."]}}